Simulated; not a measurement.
{"fragment": "Al(C2H5)F", "formula": "AlC2H5F", "face": "NiAl(100)", "about": "Part of a network of reactions for the thermal atomic layer deposition of NiAl on itself. The slab was cut from the crystal at rev-vdW-DF2's lattice (a = 2.881 Å), and is 8.6 Å thick, with its lowest 57% of atoms held and Al outermost. In rev-vdW-DF2 its surface energy is 26% above that of the lowest face that was tried, (110), at chemical potentials midway between those of the film's equilibria with its two neighbouring solids. In rev-vdW-DF2's tests of this slab with Cl, CO and an adatom, a finer k-mesh than the energies' moved an energy of adsorption by up to 0.02 eV (1.4%), a wider cell (where the site was the same) by 0.007 eV (0.4%), and more held layers by 0.03 eV (1.9%), where the percentages are of those energies' mean size.", "method": "Plane-wave PAW DFT. rev-vdW-DF2 made the structures and vibrations, from starts that learned potentials proposed, and r²SCAN+rVV10, optB88-vdW and RPBE are single points on those structures. optB88-vdW is close kin to rev-vdW-DF2, so their agreement shows little, and RPBE has no dispersion, so it binds large fragments too weakly. A star marks what is adsorbed. Each fragment is alone in its cell on a clean face, where a film that grows is crowded and rough. Energies are electronic, with no zero-point energy unless they say so. The slab is Al48Ni36, with its lowest 48 atoms held, in a cell of 1.00 nm² by 27.5 Å, with a dipole correction. Its k-mesh is 2×2 shifted for structures and 3×3 shifted for energies, which are extrapolated from a Gaussian smearing of 0.2 eV. Each energy had a search for lower electronic states. rev-vdW-DF2's also tested for a magnet, and the other methods have spin only where it found one. Free molecules and solids were relaxed in rev-vdW-DF2 too, in cells and meshes of their own, and each method has one cutoff for them and the slab. Atoms count as bonded within 1.22 times the sum of their covalent radii plus 0.1 Å, and hollows of different stacking aren't told apart. Wavenumbers are with the slab held still, so by the reduced mass the stretch of a bond to one of its atoms is too low, by up to about half where that atom is much the lighter.", "search": "The learned potential PET-MAD relaxed 112 starts, which were made by docking it at random sites. It then tried 64 changes to the lowest. Another learned potential relaxed 144 more starts. DFT relaxed 5 of the proposed structures.", "known_errors": ["Against 9 binding energies of H, O and small molecules on Ru, Rh and Ir, derived from measurements, the mean absolute error was 0.33 eV (29% of the mean size) in rev-vdW-DF2, 0.49 (43%) in r²SCAN+rVV10, 0.33 (29%) in optB88-vdW and 0.29 (25%) in RPBE. In rev-vdW-DF2, all of them were too strong. RPBE's error is mostly that of NH₃ and two alkanes, which it binds too weakly or not at all. In rev-vdW-DF2, 7 differences between them of over 0.2 eV (0.61 on average) were 25% off, and 100% had the right sign. So rev-vdW-DF2 missed our pass mark (0.2 eV and 25%, with differences under 50% off and 85% right in sign). Trends between faces are barely tested. No measured case had a halogen, a precursor or a large ligand, or was on Mo or a compound.", "In all 26 whole reactions that were checked against tabulated enthalpies (of metal halides, carbonyls and RuO₄), all four methods put the way from the gaseous precursor to the film too far uphill, by a mean 1.6 to 1.9 eV a molecule (47% to 57% of the mean size). Their spread doesn't show this error, and how it's shared among the steps is unknown.", "A random 75 early fragments were searched again, about three times as hard and from another seed. In rev-vdW-DF2 that found a state over 0.1 eV lower (3% of a mean formation energy) in 6 of them, by at most 0.8 eV. The larger ones among them had had about 50 to 65 starts on PET-MAD, where later ones have 112."], "first_starts_that_became_something_else_on_PET-MAD": {"AlF* + C2H5*": 3}, "formation_energy_eV": {"reaction": "Al(solid) + 2 CH4(g) + HF(g) → Al(C2H5)F* + 2 H2(g)", "rev-vdW-DF2": -1.58, "r²SCAN+rVV10": -1.6, "optB88-vdW": -1.84, "RPBE": -0.89, "range": "0.95 eV, 64% of their mean size (0.26 eV without RPBE)", "signs": "agree"}, "in_rev-vdW-DF2": {"bonded": "Al to 4 Al; F to 1 Al", "bonds_to_the_slab_Å": {"Al1–Al(s)": [2.71, 2.79, 2.79, 2.97], "F9–Al(s)": [1.83]}, "own_bonds_Å": {"Al1–C2": 1.97, "C2–H3": 1.1, "C2–H4": 1.1, "C2–C5": 1.54, "C5–H6": 1.1, "C5–H7": 1.1, "C5–H8": 1.1, "Al1–F9": 1.9}, "bader_charge_e": -0.48, "bader_charges_e": {"Al1": 1.19, "C2": -0.65, "H3": -0.01, "H4": -0.01, "C5": 0.03, "H6": -0.02, "H7": -0.01, "H8": -0.02, "F9": -0.98}, "work_function_eV": {"clean": 4.22, "with_it": 4.32}, "largest_move_of_a_slab_atom_Å": 0.16, "structure_Å": "Al1 0.00 0.00 2.01; C2 0.34 0.06 3.95; H3 0.00 -0.89 4.40; H4 -0.30 0.85 4.40; C5 1.82 0.32 4.27; H6 2.47 -0.46 3.86; H7 2.00 0.36 5.36; H8 2.16 1.28 3.85; F9 -1.85 -0.37 1.80; Al(s) -2.15 -0.43 0.00; Al(s) 0.35 -2.00 0.09; Al(s) 1.80 0.35 0.02; Al(s) -0.44 1.97 0.08"}, "run_times": ["a search for a fragment's poses with the learned potential PET-MAD (93 atoms): 486 s on 16 vCPUs (AMD EPYC).", "relaxations with a learned potential, and not DFT (93 atoms): 30 s on one shared H100.", "rev-vdW-DF2 relaxation of a slab, 6 runs (84 to 93 atoms): 53 to 482 s each on 16 vCPUs (AMD EPYC, Intel Xeon).", "rev-vdW-DF2 single point on a slab, with a search for lower electronic states, 3 runs (84 to 93 atoms): 37 to 310 s each on 16 vCPUs (AMD EPYC, Intel Xeon).", "r²SCAN+rVV10 single point on a slab, with a search for lower electronic states, 2 runs (84 to 93 atoms): 113 to 130 s each on 16 vCPUs (AMD EPYC).", "optB88-vdW single point on a slab, with a search for lower electronic states, 2 runs (84 to 93 atoms): 55 to 73 s each on 16 vCPUs (Intel Xeon).", "RPBE single point on a slab, with a search for lower electronic states, 2 runs (84 to 93 atoms): 44 to 55 s each on 16 vCPUs (Intel Xeon).", "rev-vdW-DF2 force constants of an adsorbate by finite differences in the DFT code, 2 runs (93 atoms): 447 to 489 s each on 16 vCPUs (AMD EPYC)."]}